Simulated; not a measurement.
{"step": "W((CH3)3CN)* → W(CH3C(CH2)(CH3)N)* + H*", "face": "W(110)", "about": "Part of a network of reactions for the thermal atomic layer deposition of W on itself. The slab was cut from the crystal at rev-vdW-DF2's lattice (a = 3.172 Å), and is 6.7 Å thick, with its lowest 50% of atoms held. In rev-vdW-DF2's tests of this slab with Cl, CO and an adatom, a finer k-mesh than the energies' moved an energy of adsorption by up to 0.04 eV (2.1%), a wider cell (where the site was the same) by 0.010 eV (0.5%), and more held layers by 0.02 eV (0.8%), where the percentages are of those energies' mean size.", "method": "Plane-wave PAW DFT in our DFT code. rev-vdW-DF2 made the structures and vibrations, from starts that learned potentials proposed, and r²SCAN+rVV10, optB88-vdW and RPBE are single points on those structures. optB88-vdW is close kin to rev-vdW-DF2, so their agreement shows little, and RPBE has no dispersion, so it binds large fragments too weakly. A star marks what is adsorbed. Each fragment is alone in its cell on a clean face, where a film that grows is crowded and rough. Energies are electronic, with no zero-point energy unless they say so. The slab is W64, with its lowest 32 atoms held, in a cell of 1.14 nm² by 25 Å, with a dipole correction. Its k-mesh is 3×3 for structures and 3×3 for energies, which are extrapolated from a Gaussian smearing of 0.2 eV. Each energy had a search for lower electronic states. rev-vdW-DF2's also tested for a magnet, and the other methods have spin only where it found one. Wavenumbers are with the slab held still, so by the reduced mass the stretch of a bond to one of its atoms is too low, by up to about half where that atom is much the lighter. Reactants and products are each at their lowest found, and apart, from runs that aren't among those timed here. Atoms count as bonded within 1.22 times the sum of their covalent radii plus 0.1 Å, and hollows of different stacking aren't told apart.", "search": "The learned potential PET-MAD began 18 scans and 40 guesses with the bonds half made, and refined the lowest, which it also tried at 24 other places. Another learned potential climbed from 32 copies of the lowest tops. A second search began from a low pose of W((CH3)3CN)* that DFT had relaxed, and DFT also tried pulling that apart. DFT tried 4 of the lowest paths, and a lower one may exist. Moves between sites and conformers are taken to be faster than the step. One calculator jumped between all these structures, which is the likely cause of any warning on its trajectory's energy.", "known_errors": ["Against 15 barriers of small molecules on Ru, Rh, Ir and NiAl, derived from measurements (three are those of functionals that match molecular beams, one of them RPBE), the mean absolute error was 0.41 eV (46% of the mean size) in rev-vdW-DF2, 0.50 (55%) in r²SCAN+rVV10, 0.35 (39%) in optB88-vdW and 0.16 (18%) in RPBE. On average rev-vdW-DF2 put the 7 from the gas 0.56 eV (77%) too low, the 5 splittings on the surface 0.29 eV (31%) too low and the 3 recombinations 0.28 eV (22%) too high. In rev-vdW-DF2, 29 differences between them of over 0.2 eV (0.87 on average) were 58% off, and 86% had the right sign. So rev-vdW-DF2 missed our pass mark (0.2 eV and 25%, with differences under 50% off and 85% right in sign). RPBE met it. Trends between faces are barely tested. No measured case had a halogen, a precursor or a large ligand, or was on Mo or a silicide.", "In all 26 whole reactions that were checked against tabulated enthalpies (of metal halides, carbonyls and RuO₄), all four methods put the way from the gaseous precursor to the film too far uphill, by a mean 1.6 to 1.9 eV a molecule (47% to 57% of the mean size). Their spread doesn't show this error, and how it's shared among the steps is unknown.", "A random 162 steps were searched again on PET-MAD alone, about three times as hard and from another seed. In rev-vdW-DF2 its top was over 0.1 eV lower (about 14% of a typical barrier) in 24, and that much higher in 11. Only 10 of the lower ones were converged saddles that lead to the products, and those were at most 0.5 eV lower.", "As a test of the program alone, VASP made r²SCAN+rVV10 single points on the same structures for 1099 steps of smaller fragments without spin. Its barriers differed from our DFT code's by a mean 0.004 eV (0.6% of their mean size), and by at most 0.03."], "outcome": "The top is a saddle that was converged on DFT's forces, with a negative curvature along its mode. DFT relaxations from its two sides gave the structures before and after it. Those could stop at 0.05 eV/Å, so either may be a shelf and no true minimum.", "top_above_the_reactants_eV": {"rev-vdW-DF2": 0.68, "r²SCAN+rVV10": 0.7, "optB88-vdW": 0.75, "RPBE": 0.72, "range": "0.07 eV, 10% of their mean size (0.07 eV without RPBE)"}, "reaction_energy_eV": {"rev-vdW-DF2": -0.2, "r²SCAN+rVV10": -0.3, "optB88-vdW": -0.15, "RPBE": -0.17, "range": "0.15 eV, 73% of their mean size (0.15 eV without RPBE)", "signs": "agree"}, "rates": {"about": "By transition-state theory, at kT/h over the highest in free energy of the top and the two sides, with no tunnelling, diffusion or count of equivalent paths. Where two fragments meet, a constant is per site, and is to be multiplied by both coverages. The adsorbate's atoms vibrate harmonically on a rigid slab, with imaginary modes and those under 50 cm⁻¹ raised to that, which understates the entropy of what is loosely bound.", "°C": [200, 300, 400], "forward": {"rev-vdW-DF2_zero_point_change_to_the_top_eV": -0.13, "rev-vdW-DF2_prefactor_over_the_top_at_300_°C_per_s": "2.3e+12", "log10_rate_constant_per_s": {"rev-vdW-DF2": [6.5, 7.6, 8.3], "r²SCAN+rVV10": [6.3, 7.4, 8.2], "optB88-vdW": [5.8, 7.0, 7.8], "RPBE": [6.1, 7.2, 8.0], "range": [0.7, 0.6, 0.5], "range_without_RPBE": [0.7, 0.6, 0.5]}}, "backward": {"rev-vdW-DF2_zero_point_change_to_the_top_eV": 0.03, "rev-vdW-DF2_prefactor_over_the_top_at_300_°C_per_s": "3.9e+12", "log10_rate_constant_per_s": {"rev-vdW-DF2": [2.9, 4.6, 5.8], "r²SCAN+rVV10": [1.7, 3.6, 4.9], "optB88-vdW": [2.7, 4.4, 5.7], "RPBE": [2.8, 4.6, 5.8], "range": [1.2, 1.0, 0.9], "range_without_RPBE": [1.2, 1.0, 0.9]}}}, "in_rev-vdW-DF2": {"apart": {"W((CH3)3CN)*": "W to 4 W; N to 3 W", "W(CH3C(CH2)(CH3)N)*": "W to 4 W; N to 3 W", "H*": "H to 3 W"}, "along_the_path": {"before": {"eV_against_the_top_on_the_structures_mesh": -0.67, "parting_C11–H12_Å": 1.11, "bonded": "W to 4 W; N to 3 W"}, "top": {"eV_against_the_top_on_the_structures_mesh": 0.0, "parting_C11–H12_Å": 1.49, "bonded": "W to 4 W; H to 1 W; N to 3 W"}, "after": {"eV_against_the_top_on_the_structures_mesh": -0.59, "parting_C11–H12_Å": 3.0, "bonded": "W to 4 W; H to 1 W; N to 3 W"}}, "at_the_top": {"bonds_to_the_slab_Å": {"W1–W(s)": [2.48, 2.5, 2.77, 2.97], "H12–W(s)": [2.09], "N15–W(s)": [2.06, 2.1, 2.19]}, "own_bonds_Å": {"C2–C6": 1.53, "C6–C7": 1.53, "W1–C11": 2.35, "C6–C11": 1.55, "W1–H12": 1.75, "C6–N15": 1.52}, "bader_charge_e": -1.09, "bader_charges_e": {"W1": 0.19, "C2": 0.01, "C6": 0.32, "C7": 0.01, "C11": -0.27, "N15": -1.25}, "work_function_eV": {"clean": 5.02, "with_it": 4.18}, "d_band_centre_of_the_bonded_atoms_when_clean_eV": 0.0, "largest_move_of_a_slab_atom_Å": 0.18, "wavenumbers_cm-1": "868i 67 78 108 125 163 190 223 244 270 291 342 384 424 491 519 564 591 784 847 864 911 930 971 1010 1029 1117 1179 1211 1340 1352 1365 1413 1422 1436 1436 1886 2892 2913 2917 2980 2982 2983 3000 3006", "structure_Å": "W1 0.00 0.00 1.91; C2 -2.82 2.93 3.42; H3 -3.43 3.78 3.06; H4 -3.30 2.00 3.09; H5 -2.81 2.95 4.52; C6 -1.38 3.04 2.89; C7 -0.73 4.33 3.40; H8 0.30 4.42 3.02; H9 -0.69 4.32 4.50; H10 -1.30 5.21 3.08; C11 -0.58 1.79 3.32; H12 -1.31 1.12 2.21; H13 0.50 2.03 3.37; H14 -0.92 1.40 4.29; N15 -1.43 3.07 1.37; W(s) -1.76 1.27 0.18; W(s) -0.88 -1.36 0.01; W(s) 1.03 1.23 0.02; W(s) 1.90 -1.34 0.06; W(s) -2.76 3.90 0.04; W(s) 0.04 3.82 0.07"}}, "doubts": ["Some of these results are doubtful; see the notes after them."], "notes_on_the_results": {"doubts": ["W((CH3)3CN)* has a ligand that touches its W only by another atom than the usual N, which is 3.53 Å away.", "W((CH3)3CN)* is 0.68 eV higher in rev-vdW-DF2 in the lowest pose found with no bond past the usual limit."]}, "run_times": ["a search for a fragment's poses with the learned potential PET-MAD (79 atoms): 676 s on 16 vCPUs (Intel Xeon).", "a search for a step's saddles with the learned potential PET-MAD, 2 runs (79 atoms): 486 to 743 s each on 16 vCPUs (AMD EPYC, Intel Xeon).", "rev-vdW-DF2 search for a saddle and its ends in our DFT code, with the learned potential PET-MAD choosing the steps, 3 runs (79 atoms): 1,594 to 5,262 s each on 16 vCPUs (AMD EPYC, Intel Xeon).", "rev-vdW-DF2 relaxation of a slab in our DFT code (64 atoms): 78 s on 16 vCPUs (Intel Xeon).", "rev-vdW-DF2 single point on a slab in our DFT code, with a search for lower electronic states, 3 runs (64 to 79 atoms): 122 to 670 s each on 16 vCPUs (AMD EPYC, Intel Xeon).", "r²SCAN+rVV10 single point on a slab in our DFT code, with a search for lower electronic states, 2 runs (64 to 79 atoms): 151 to 365 s each on 16 vCPUs (AMD EPYC, Intel Xeon).", "optB88-vdW single point on a slab in our DFT code, with a search for lower electronic states, 2 runs (64 to 79 atoms): 45 to 111 s each on 16 vCPUs (AMD EPYC, Intel Xeon).", "RPBE single point on a slab in our DFT code, with a search for lower electronic states, 2 runs (64 to 79 atoms): 29 to 162 s each on 16 vCPUs (AMD EPYC, Intel Xeon).", "searches for saddles and their ends with a learned potential, and not DFT (79 atoms): 18 s on one shared H100.", "rev-vdW-DF2 force constants of an adsorbate by finite differences in our DFT code, 3 runs (79 atoms): 787 to 1,292 s each on 16 vCPUs (AMD EPYC, Intel Xeon)."]}